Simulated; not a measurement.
{"formula": "HfTi3Zn8", "space_group": "P3m1", "property": "electric field gradients and quadrupole couplings", "method": {"name": "r²SCAN", "program": "dft", "known_error": "In our tests on 74 crystals, none a known magnet or with a U, 83 quadrupole couplings lay typically 10% from the measured ones, but small ones can be far off, and in four salts with nearly degenerate d orbitals Fe's Mössbauer splittings were mostly 1.6 to 3 times too large."}, "notes": ["The gradients are for atoms at rest. Vzz is the tensor's principal value of largest size. A coupling is the size of eQVzz/h, for the isotope's tabulated quadrupole moment Q (Stone, IAEA, INDC(NDS)-0833, 2021). A site's number counts its element's sites in the structure's order.", "Spin–orbit coupling is left out, which can move the gradients at and beside Hf. In our tests it moved some heavy elements' by next to nothing, and Bi's in Bi₂Se₃ by over half.", "The gradients are those of the magnetic state, whose order, uneven filling of the orbitals or slight distortion can give a site a gradient or an asymmetry that the structure's symmetry forbids. Where it makes a site's atoms differ, the largest is given. An NQR line leaves out the hyperfine field of that order, which would split it.", "The remaining notes are on the crystal's structure and ground state.", "r²SCAN can give a metal moments that are too large, or that the real one lacks, and can choose the wrong order."], "caution": "Some of these results are doubtful; see the notes after them.", "values": {"sites": {"Hf": {"Vzz_1e21_V_per_m2": -1.11, "asymmetry": 0.0, "isotope": "177Hf", "quadrupole_coupling_size_MHz": 90.1, "highest_NQR_line_MHz": 19.3}, "Ti1": {"Vzz_1e21_V_per_m2": -0.95, "asymmetry": 0.0, "isotope": "49Ti", "quadrupole_coupling_size_MHz": 5.7, "highest_NQR_line_MHz": 1.22}, "Ti2": {"Vzz_1e21_V_per_m2": -0.09, "asymmetry": 0.0, "isotope": "49Ti", "quadrupole_coupling_size_MHz": 0.549, "highest_NQR_line_MHz": 0.118}, "Ti3": {"Vzz_1e21_V_per_m2": 0.8, "asymmetry": 0.0, "isotope": "49Ti", "quadrupole_coupling_size_MHz": 4.76, "highest_NQR_line_MHz": 1.02}, "Zn1": {"Vzz_1e21_V_per_m2": 1.4, "asymmetry": 0.0, "Vzz_axis": "along c", "isotope": "67Zn", "quadrupole_coupling_size_MHz": 4.12, "highest_NQR_line_MHz": 1.24}, "Zn2": {"Vzz_1e21_V_per_m2": 2.5, "asymmetry": 0.0, "Vzz_axis": "along c", "isotope": "67Zn", "quadrupole_coupling_size_MHz": 7.39, "highest_NQR_line_MHz": 2.22}, "Zn3": {"Vzz_1e21_V_per_m2": 2.56, "asymmetry": 0.63, "Vzz_axis": "at right angles to c", "isotope": "67Zn", "quadrupole_coupling_size_MHz": 7.54, "highest_NQR_line_MHz": 2.12}, "Zn4": {"Vzz_1e21_V_per_m2": 2.47, "asymmetry": 0.07, "Vzz_axis": "at 31° to its shortest bond (to Zn)", "isotope": "67Zn", "quadrupole_coupling_size_MHz": 7.28, "highest_NQR_line_MHz": 2.18}}}, "structure": {"cell": {"a": 5.062, "c": 8.173}, "sites": [["Hf", "1a", 0, 0, 0], ["Ti", "1a", 0, 0, 0.3721], ["Ti", "1b", "1/3", "2/3", 0.5003], ["Ti", "1b", "1/3", "2/3", 0.8652], ["Zn", "1c", "2/3", "1/3", 0.436], ["Zn", "1c", "2/3", "1/3", 0.9348], ["Zn", "3d", 0.4953, 0.5047, 0.1874], ["Zn", "3d", 0.8378, 0.1622, 0.6829]], "relaxed_in": "r²SCAN", "starting_structure": "a calculated one from the Alexandria database"}, "ground_state": {"method": "r²SCAN", "program": "dft", "energy_above_hull_meV_per_atom": 0, "magnetic_order": "ferromagnetic"}, "notes_on_the_results": {"notes": ["At Hf, Ti1, Ti2 and Ti3, a coarser mesh of k-points may change the gradient by up to a quarter, or by 0.04 × 10²¹ V/m² where it is small."]}, "run_times": {"this_property": ["r²SCAN single point with electric field gradients, 2 runs (12 atoms, spin-polarised): 52 s (600 k-points) and 1.7 min (1,352 k-points) on 16 vCPUs (AMD EPYC)."]}}